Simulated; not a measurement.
{"formula": "SrAl4O7", "space_group": "C2/c", "property": "point defect", "of": {"defect": "Sr vacancy"}, "method": {"name": "r²SCAN supercell at one k-point, searched from several starting structures in PBEsol, corrected for its size, and set against HSE06's band edges", "program": "VASP 6.6.1, with our DFT code for the band edges and the permittivity, and pydefect 0.10.1 for the correction", "known_error": "This sort of defect wasn't checked systematically, but donors' levels deeper than 0.1 eV were 0.4 eV from measured ones on average, and anion vacancies' 0.6 eV; formation energies were 0.5 eV off for Schottky and Frenkel pairs, nearly all in halides, and a like calculation of neutral oxygen vacancies was 0.8 eV off."}, "notes": ["Charges from +2 to −2 were calculated, in a supercell of 96 atoms whose images lie 10.6 Å apart. There, at one mean-value k-point, away from Γ, VASP relaxed 34 defect structures with PBEsol, and then, with r²SCAN, the best at each charge that the defect held. A relaxation stops, often at its first step in the second functional, once it is predicted to gain under 4 meV more in the first or 8 meV in the second, and that gain is counted. One that runs out of steps may have up to 50 meV left. The size correction (after Kumagai and Oba) uses a static permittivity of 5.8 to 9.1 by axis.", "The remaining notes are on the crystal's structure and ground state.", "The gap in r²SCAN is typically 20 to 30% too narrow, by our tests."], "caution": "Some of these results are doubtful; see the notes after them.", "values": {"host_band_gap_eV": 5.55, "stable_charges": [0, -1, -2], "further_charges_may_be_stable": true, "transition_levels": [{"charges": "0/-1", "above_valence_band_eV": null, "below_conduction_band_eV": null}, {"charges": "-1/-2", "above_valence_band_eV": 1.56, "below_conduction_band_eV": 3.99}], "formation_energy_with_fermi_level_at_valence_band_top_eV": {"0": null, "-1": 6.33, "-2": 7.88}, "formation_energy_with_fermi_level_in_mid_gap_eV": 2.34, "growth_for_these_energies": {"favours_the_defect": "most", "chemical_potentials_from_elements_at_0_K_eV": {"Sr": -5.7}, "in_equilibrium_with": ["the phases into which the crystal would decompose, in its place", "O₂ gas at 1000 K and 1 bar", "solid SrAl₁₂O₁₉ from the Materials Project", "solid Sr₄Al₁₄O₂₅ from the Materials Project"]}, "opposite_growth": {"chemical_potentials_from_elements_at_0_K_eV": {"Sr": -1.27}, "in_equilibrium_with": ["the phases into which the crystal would decompose, in its place", "solid SrAl₁₂O₁₉ from the Materials Project", "solid Sr₄Al₁₄O₂₅ from the Materials Project", "solid SrAl₄ from the Materials Project"], "adds_to_formation_energy_eV": 4.42}, "unpaired_electrons": {"-1": 1, "-2": 0}, "capture_of_a_carrier": {"charge_before": -1, "captures": "electron", "zero_phonon_line_eV": 3.99, "relaxation_energy_eV": 1.12, "mean_phonon_energy_meV": 78, "huang_rhys_factor": 14.4, "classical_barrier_to_nonradiative_capture_eV": 1.84, "emission_peak_if_radiative_eV": 2.87, "emission_width_at_300_K_eV": 0.73}}, "structure": {"cell": {"a": 13.059, "b": 9.03, "c": 5.549, "beta": 106.18}, "sites": [["Sr", "4e", 0, 0.1894, 0.25], ["Al", "8f", 0.1215, 0.4402, 0.7654], ["Al", "8f", 0.1685, 0.0867, 0.7942], ["O", "4e", 0, 0.475, 0.25], ["O", "8f", 0.119, 0.0377, 0.045], ["O", "8f", 0.1249, 0.259, 0.6704], ["O", "8f", 0.1903, 0.445, 0.0971]], "relaxed_in": "r²SCAN", "starting_structure": "a measured one from the Crystallography Open Database"}, "ground_state": {"method": "r²SCAN", "program": "our DFT code", "energy_above_hull_meV_per_atom": 13, "magnetic_order": "none"}, "notes_on_the_results": {"notes": ["Aligned by the mean electrostatic potential, HSE06's valence-band top lies 0.84 eV below r²SCAN's, and its conduction-band bottom 0.23 eV above r²SCAN's, whose gap is 4.48 eV with the supercell's settings. Unless it is said below, a deep level stays put while those edges move, so its depth changes by that edge's shift.", "The level (0/−1) isn't given: a further hole may well be held like the one before it, but this method can't show how deeply. It isn't known whether the defect can turn positive.", "At a charge of −2, its 7 nearest O (at first 2.53 to 2.81 Å away) move about 0.15 Å outwards. At a charge of −1, with one unpaired electron and 54% of the atoms' spin on one O, its 7 nearest O (at first 2.53 to 2.81 Å away) move about 0.15 Å outwards.", "These energies put the crystal 13 meV per atom above its competing phases of other formulas, which is within the functional's error, so it is taken as level with them, which narrows the chemical potentials' range or fixes them.", "At a charge of −1 the defect can capture an electron from the conduction-band bottom, which frees 3.99 eV. The atoms then move, by 1.8 amu^½ Å in mass-weighted distance, and give 1.12 eV to phonons, so the emission peaks at 2.87 eV. Of that relaxation, 0.37 eV is the correction for the cell's size, mostly for the ions' polarisation beyond it. The motion and its forces are only those within the cell. By the forces that set off that motion, the phonons' mean energy is 78 meV, and so the Huang–Rhys factor is 14. That makes the band 0.69 eV wide at half its height in the cold, and 0.73 eV at 300 K. The two states' parabolas cross 1.8 eV up, which is the classical barrier to capture without light. Any error in HSE06's gap passes into these energies. Stiff modes rule the phonons' mean energy, so the Huang–Rhys factor is a lower bound. In our tests in GaN, this method's emission peaks were 0.15 to 0.9 eV too low.", "At a charge of +2 and 0 at least one starting structure didn't settle, or rearranged the whole cell, and is left out. At a charge of 0 or above, the vacancy's holes can bond the anions around it in many ways. So further starting structures brought those anions together, or moved one towards the empty site. The most promising new structures, if any, were also relaxed in r²SCAN, and count where it finds them clearly lower. A still lower one isn't ruled out.", "These further numbers aren't settled. By r²SCAN's own states, at +2, +1, 0, −1 and −2, (0/−1) lies 0.05 eV inside the valence band. A carrier in a wide orbital is counted from its band edge there, and moves with it from r²SCAN to HSE06. The energy of so spread a hole depends on the cell. At its one k-point, the perfect crystal's highest filled level lies 0.28 eV below the valence-band top.", "These numbers aren't settled, and are only for information. With the Fermi level at the valence-band top, the formation energy came out at 6.08 eV or less at a charge of 0. A bound isn't a run's energy, but that of the next charge with a weakly bound carrier added.", "With the Fermi level at the valence-band top, the formation energy is 6.96 eV at a charge of +2 and 6.37 eV at +1. By these runs those charges are never stable, and in a larger cell the defect may not keep them.", "O₂ is taken as no richer than at 1000 K and 1 bar, and all else is at 0 K. With the Fermi level less than 1.61 eV below the conduction-band bottom its energy is below zero, so it would form until it had pushed the Fermi level back.", "HSE06 often makes so wide a gap too narrow, by a few tenths of an eV or, in the widest, by over 2 eV, so levels may lie further from one edge or both than is given, and one just inside the true gap may be missed. The edges' error also passes into the formation energies of charged states, and of those with a shallow or localised carrier."]}, "run_times": {"this_property": ["Our DFT code, r²SCAN single point (24 atoms, 32 k-points): 7 s on 4 vCPUs (AMD EPYC 9R45).", "Our DFT code, HSE06 single point (24 atoms, 24 k-points): 47 s on 16 vCPUs (AMD EPYC).", "Our DFT code, r²SCAN single point with band energies (24 atoms, 60 k-points, bands at 4 k-points): 12 s on 4 vCPUs (AMD EPYC).", "Our DFT code, r²SCAN DFPT Γ-point phonons, permittivity and Born charges with their ground state (24 atoms, 32 k-points, further k-points of its own for the field's response): 2.1 min on 4 vCPUs (Intel Xeon 6975P-C).", "pydefect, finite-size charge corrections, 29 runs: 2 to 3 s each on 4 vCPUs, summing to 65 s.", "Its runs, timed or not, include those on the perfect crystal, and any on an element, but not those behind its hull of competing phases."]}}